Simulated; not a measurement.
{"material": "amorphous SiO₂/largely crystalline HfO₂ with an oxide layer of 50% In and 50% Th", "family": "dipole layers between amorphous silica and largely crystalline hafnia", "design": {"dopant": "Th", "codopant": "In", "share": 50}, "added_cations_1e14_per_cm2": {"In": 3.63, "Th": 3.63}, "method": "Learned potentials made this structure. NEP89 quenched the two films, and PET-MAD relaxed them, and then, with every mass set to 25 u, melted the middle of the stack at 5000 K, held it at 3200 K for 4.5 ps, cooled it to 1400 K in 9 ps and then to 100 K, and relaxed it. r²SCAN at 500 eV (PAW, Γ point, dipole correction) then relaxed it for up to 12 steps, towards 0.12 eV/Å. Atoms tagged 0 stayed where the potentials put them, and those tagged 2 moved as one body. The undoped stacks' and crystalline oxides' values were calculated beforehand in the DFT code, with the same PAW files. A threshold shift is the vacuum step of a blank, which is the same stack with a layer of HfO₂, less this stack's.", "check_against_measurements": "This method missed its check: for six elements, differences between mean shifts were 0.32 V off, where 0.25 was allowed and predicting no change gives 0.44. That supports a large change's direction, and not its size. The other quantities are unchecked. No measured shift was compared for In. No measured shift was compared for Th.", "limits": "There is no silicon channel, gate metal or fixed charge, and the layer was put at the interface by hand. The potentials have no explicit long-range electrostatics. PET-MAD's energies favour large dipoles more than r²SCAN's do, so it probably exaggerates differences between layers. The slab's free faces can set its gap. The melt's height is fixed by an assumed volume for each oxide, which the added thickness mostly repeats.", "note": "This is one small glass. Its step scatters from glass to glass by 0.6 to 1.2 V, depending on the layer, so only the mean of many is a prediction. A state's shares are as the DFT code divides it among the atoms, and another division would give other shares.", "zero_of_the_shifts": "The blank only adds HfO₂ to HfO₂, which should shift nothing, yet its vacuum step lies 0.26 ± 0.05 V from that of the stack with no layer, for an unknown cause. So the zero of these shifts is unsure by about that much, and those from the blank were mostly more negative than the measured ones. This layer's mean shift is negative from the blank and positive from the stack with no layer, so the calculation doesn't show which way it moves a threshold.", "threshold_shift_of_all_cells_V": {"mean": -0.2, "standard_error": 0.065, "cells": 126, "mean_from_the_stack_with_no_layer": 0.063}, "r2SCAN": {"vacuum_step_hafnia_less_silica_eV": -1.308, "slab_gap_eV": 2.921, "highest_filled_state_shares": {"O": 0.95, "Si": 0.0, "Hf": 0.05, "In": 0.0, "Th": 0.0}, "lowest_empty_state_shares": {"O": 0.53, "Si": 0.03, "Hf": 0.01, "In": 0.41, "Th": 0.03}, "threshold_shift_V": -1.077, "largest_force_left_eV_per_angstrom": 0.074, "dopants": {"In": {"effective_coordination_number": 3.91, "oxygen_bond_angstrom": 2.053, "share_of_its_oxygens_on_Si": 0.54, "share_of_its_oxygens_on_Hf": 0.23}, "Th": {"effective_coordination_number": 6.48, "oxygen_bond_angstrom": 2.389, "share_of_its_oxygens_on_Si": 0.29, "share_of_its_oxygens_on_Hf": 0.62}}, "Si_O_Si_bridges": 42, "oxygens_on_one_Si": 12, "O_O_bonds": 0}, "structure_from_the_learned_potentials": {"cell_angstrom": [10.5, 10.5, 30.0], "elements": "O Si Si Si O O O Si O O O Si Si O Si O Si Si Si O Si O O Si O O O Si Si O O O O O Si O O Si O O Si O O O O Si O O Si O O O O Si O Si O O O Si Si O O Si O O O O O O O O Hf O O Hf O O O O Hf O O Hf Hf O Hf O O O Hf O Hf O O O O O Hf O Hf O O O Hf O O Hf O O Hf Hf O O Hf O O O O Hf Hf O O O O Hf O Hf O O Hf O O O Hf O O O Hf O Hf O O Hf In Th O O Th O In O O Th O In O Th O In O O O O O O", "tags": "1110001111100100011011100101100111000101100000110010101100000111001000012121221112122112221111122121211122121111212222112211112222121122222211211111111111111111111111", "positions_angstrom": [[5.515, 5.169, 12.174], [4.378, 4.115, 11.75], [6.413, 7.375, 9.428], [1.159, 3.825, 6.249], [6.919, 7.622, 6.264], [6.469, 1.469, 6.486], [10.11, 4.236, 10.239], [9.037, 3.657, 11.346], [2.472, 0.408, 15.692], [7.454, 3.695, 14.874], [3.409, 8.814, 11.449], [8.874, 3.632, 6.574], [10.361, 4.846, 8.75], [6.148, 0.731, 13.463], [3.841, 4.795, 6.053], [1.033, 4.197, 7.836], [7.846, 0.888, 7.163], [8.28, 1.049, 10.228], [4.351, 9.534, 10.332], [4.77, 3.497, 5.654], [6.983, 5.902, 12.038], [9.889, 1.02, 10.183], [3.626, 0.756, 13.361], [8.081, 8.376, 7.148], [1.217, 0.791, 8.486], [8.198, 4.814, 12.076], [1.856, 8.238, 7.666], [1.874, 8.981, 11.943], [0.473, 10.486, 9.65], [8.982, 2.022, 6.868], [10.392, 9.069, 9.118], [7.178, 8.677, 16.951], [5.508, 8.461, 10.179], [7.166, 7.072, 13.091], [2.26, 1.358, 7.383], [3.602, 4.779, 7.652], [3.718, 9.927, 8.876], [10.242, 2.263, 13.94], [2.317, 4.683, 5.46], [7.984, 2.591, 10.686], [4.913, 1.071, 12.454], [7.567, 8.204, 8.708], [1.594, 2.268, 6.234], [10.159, 4.002, 5.623], [4.715, 6.122, 5.731], [6.066, 3.047, 6.537], [2.945, 4.474, 12.384], [7.771, 10.429, 11.248], [0.318, 7.854, 8.142], [0.245, 6.421, 8.915], [1.333, 10.142, 10.972], [8.157, 9.908, 6.607], [4.944, 2.704, 12.396], [4.162, 3.597, 8.594], [9.893, 2.933, 12.512], [4.698, 5.374, 16.143], [7.372, 3.883, 6.012], [3.384, 2.216, 8.195], [7.768, 0.681, 8.749], [3.17, 9.232, 7.5], [5.41, 7.195, 6.741], [4.157, 3.931, 10.158], [7.038, 6.368, 10.479], [2.237, 0.416, 14.121], [5.585, 6.609, 8.256], [2.811, 0.039, 6.606], [4.876, 0.424, 10.992], [9.612, 7.793, 7.021], [8.996, 4.578, 7.897], [4.389, 8.449, 6.809], [5.712, 3.369, 8.109], [1.758, 9.486, 13.491], [4.157, 10.473, 24.111], [1.211, 1.596, 13.746], [5.63, 10.474, 22.726], [5.827, 8.851, 18.536], [2.865, 8.73, 24.483], [8.15, 6.972, 22.532], [10.004, 3.612, 19.064], [7.33, 8.77, 20.773], [0.496, 1.683, 19.149], [8.153, 3.473, 22.533], [9.832, 10.204, 19.228], [4.158, 3.473, 24.114], [6.742, 5.226, 23.018], [10.021, 1.689, 17.303], [0.322, 5.527, 19.328], [5.625, 6.974, 22.724], [0.058, 1.723, 24.534], [0.058, 8.724, 24.536], [6.04, 1.738, 18.545], [1.753, 1.958, 20.804], [8.491, 3.464, 20.488], [7.003, 1.733, 20.751], [4.081, 5.35, 20.143], [2.904, 10.474, 22.525], [5.305, 8.722, 24.539], [9.704, 7.323, 19.292], [9.409, 3.473, 24.114], [4.598, 1.793, 16.966], [1.491, 5.228, 23.012], [4.843, 0.198, 18.994], [6.891, 5.117, 20.866], [1.67, 5.124, 20.796], [1.495, 1.725, 23.011], [0.374, 6.977, 22.721], [6.668, 6.79, 18.9], [6.745, 1.723, 23.019], [4.799, 3.054, 19.517], [9.568, 1.731, 20.652], [8.043, 6.886, 20.396], [0.764, 8.783, 18.987], [5.629, 3.474, 22.727], [7.347, 3.537, 18.798], [1.494, 8.726, 23.01], [0.378, 10.475, 22.72], [0.056, 5.225, 24.537], [5.303, 5.225, 24.54], [1.567, 8.576, 20.846], [2.993, 3.48, 20.328], [9.407, 6.974, 24.114], [8.156, 10.467, 22.533], [1.41, 5.937, 14.878], [9.149, 1.141, 14.395], [8.446, 9.037, 14.721], [8.267, 0.135, 20.48], [2.902, 3.476, 22.53], [9.412, 10.471, 24.113], [8.116, 5.226, 24.487], [8.118, 1.726, 24.488], [3.47, 0.121, 17.437], [2.862, 5.23, 24.483], [7.206, 1.772, 16.739], [9.368, 5.315, 20.737], [6.743, 8.724, 23.017], [2.898, 6.983, 22.528], [0.377, 3.476, 22.721], [2.866, 1.727, 24.482], [4.154, 6.976, 24.112], [5.306, 1.723, 24.54], [3.048, 7.1, 20.432], [4.537, 8.129, 19.91], [8.116, 8.723, 24.49], [5.752, 4.955, 19.125], [8.04, 10.242, 13.19], [2.003, 3.98, 16.304], [1.159, 7.542, 11.878], [8.625, 6.05, 15.944], [8.712, 3.78, 16.681], [4.379, 8.945, 17.173], [7.154, 7.351, 15.187], [3.405, 5.477, 17.126], [1.8, 0.043, 18.553], [5.755, 2.531, 15.069], [5.85, 4.607, 17.05], [1.928, 6.056, 12.95], [7.297, 0.041, 18.691], [8.806, 10.293, 16.726], [1.778, 6.989, 18.822], [10.472, 6.926, 16.017], [10.459, 3.388, 15.105], [0.33, 5.201, 17.269], [0.101, 8.724, 16.948], [5.237, 6.646, 15.389], [4.112, 4.171, 15.12], [2.037, 3.148, 18.496]]}, "structure_after_r2SCAN": {"cell_angstrom": [10.5, 10.5, 30.0], "elements": "O Si Si Si O O O Si O O O Si Si O Si O Si Si Si O Si O O Si O O O Si Si O O O O O Si O O Si O O Si O O O O Si O O Si O O O O Si O Si O O O Si Si O O Si O O O O O O O O Hf O O Hf O O O O Hf O O Hf Hf O Hf O O O Hf O Hf O O O O O Hf O Hf O O O Hf O O Hf O O Hf Hf O O Hf O O O O Hf Hf O O O O Hf O Hf O O Hf O O O Hf O O O Hf O Hf O O Hf In Th O O Th O In O O Th O In O Th O In O O O O O O", "tags": "1110001111100100011011100101100111000101100000110010101100000111001000012121221112122112221111122121211122121111212222112211112222121122222211211111111111111111111111", "positions_angstrom": [[5.459, 5.204, 12.169], [4.354, 4.127, 11.732], [6.401, 7.392, 9.42], [1.159, 3.825, 6.249], [6.919, 7.622, 6.264], [6.469, 1.469, 6.486], [10.088, 4.251, 10.235], [8.987, 3.694, 11.324], [2.215, 0.754, 15.646], [7.451, 3.47, 14.728], [3.396, 8.777, 11.44], [8.874, 3.632, 6.574], [10.361, 4.846, 8.75], [6.142, 0.729, 13.429], [3.841, 4.795, 6.053], [1.033, 4.197, 7.836], [7.846, 0.888, 7.163], [8.282, 1.065, 10.221], [4.326, 9.521, 10.335], [4.77, 3.497, 5.654], [6.929, 5.919, 12.009], [9.892, 1.018, 10.194], [3.665, 0.872, 13.469], [8.081, 8.376, 7.148], [1.217, 0.791, 8.486], [8.143, 4.846, 12.051], [1.856, 8.238, 7.666], [1.883, 8.973, 11.994], [0.476, 10.482, 9.66], [8.982, 2.022, 6.868], [10.392, 9.069, 9.118], [6.882, 8.662, 16.812], [5.511, 8.485, 10.173], [7.084, 7.114, 13.037], [2.26, 1.358, 7.383], [3.602, 4.779, 7.652], [3.718, 9.927, 8.876], [10.223, 2.247, 13.87], [2.317, 4.683, 5.46], [7.968, 2.611, 10.645], [4.904, 1.092, 12.445], [7.567, 8.204, 8.708], [1.594, 2.268, 6.234], [10.159, 4.002, 5.623], [4.715, 6.122, 5.731], [6.066, 3.047, 6.537], [2.915, 4.468, 12.352], [7.742, 10.447, 11.224], [0.318, 7.854, 8.142], [0.245, 6.421, 8.915], [1.314, 10.095, 10.987], [8.157, 9.908, 6.607], [4.942, 2.718, 12.342], [4.162, 3.597, 8.594], [9.805, 2.998, 12.516], [4.681, 5.333, 16.087], [7.372, 3.883, 6.012], [3.384, 2.216, 8.195], [7.768, 0.681, 8.749], [3.17, 9.232, 7.5], [5.41, 7.195, 6.741], [4.139, 3.953, 10.143], [6.997, 6.36, 10.453], [2.186, 0.552, 14.06], [5.585, 6.609, 8.256], [2.811, 0.039, 6.606], [4.787, 0.428, 11.004], [9.612, 7.793, 7.021], [8.996, 4.578, 7.897], [4.389, 8.449, 6.809], [5.712, 3.369, 8.109], [1.833, 9.559, 13.52], [3.83, 10.422, 24.017], [1.17, 1.628, 13.446], [5.302, 10.424, 22.632], [5.501, 8.817, 18.354], [2.537, 8.68, 24.389], [7.822, 6.922, 22.437], [9.714, 3.586, 19.012], [6.996, 8.708, 20.698], [0.189, 1.64, 19.112], [7.826, 3.423, 22.438], [9.545, 10.14, 19.177], [3.83, 3.423, 24.019], [6.414, 5.176, 22.923], [9.738, 1.652, 17.27], [0.011, 5.498, 19.28], [5.297, 6.924, 22.629], [-0.269, 1.672, 24.44], [-0.27, 8.674, 24.442], [5.795, 1.697, 18.502], [1.445, 1.92, 20.736], [8.157, 3.444, 20.397], [6.674, 1.669, 20.642], [3.819, 5.281, 20.174], [2.577, 10.424, 22.431], [4.978, 8.672, 24.445], [9.403, 7.292, 19.232], [9.082, 3.423, 24.02], [4.369, 1.844, 16.913], [1.164, 5.177, 22.918], [4.541, 0.172, 18.91], [6.544, 5.083, 20.745], [1.367, 5.077, 20.712], [1.167, 1.675, 22.916], [0.046, 6.926, 22.627], [6.364, 6.741, 18.748], [6.417, 1.673, 22.925], [4.508, 3.022, 19.412], [9.22, 1.689, 20.56], [7.695, 6.832, 20.289], [0.485, 8.738, 18.923], [5.302, 3.424, 22.632], [7.037, 3.512, 18.707], [1.166, 8.676, 22.915], [0.051, 10.425, 22.626], [-0.271, 5.174, 24.442], [4.975, 5.174, 24.445], [1.278, 8.508, 20.765], [2.73, 3.444, 20.287], [9.08, 6.924, 24.019], [7.828, 10.417, 22.439], [1.441, 5.933, 15.006], [9.194, 1.075, 14.337], [8.358, 9.013, 14.692], [7.949, 0.065, 20.393], [2.575, 3.426, 22.435], [9.085, 10.421, 24.018], [7.788, 5.176, 24.393], [7.791, 1.676, 24.394], [3.176, 0.198, 17.384], [2.535, 5.179, 24.388], [6.996, 1.699, 16.691], [9.036, 5.28, 20.663], [6.416, 8.674, 22.922], [2.57, 6.933, 22.433], [0.05, 3.426, 22.627], [2.538, 1.676, 24.388], [3.827, 6.925, 24.018], [4.979, 1.673, 24.445], [2.763, 7.023, 20.336], [4.21, 8.047, 19.706], [7.788, 8.673, 24.395], [5.377, 4.928, 18.924], [8.024, 10.243, 13.159], [1.904, 3.929, 16.343], [1.184, 7.527, 12.058], [8.493, 6.009, 15.841], [8.524, 3.725, 16.601], [4.044, 9.033, 16.998], [7.029, 7.343, 15.11], [3.706, 5.331, 17.412], [1.501, 0.013, 18.475], [5.625, 2.509, 15.05], [5.94, 4.492, 16.744], [2.04, 6.055, 13.098], [7.004, -0.045, 18.603], [8.575, 10.255, 16.681], [1.501, 6.928, 18.727], [10.338, 6.864, 15.977], [10.489, 3.289, 15.107], [0.152, 5.129, 17.227], [-0.114, 8.672, 16.895], [5.084, 6.647, 15.325], [3.904, 4.222, 15.114], [1.794, 3.083, 18.449]]}, "run_times": ["melt and quench of 2 cells with the learned potential PET-MAD, 64 runs (166 atoms): 2,127 to 7,478 s each on 4 vCPUs (AMD EPYC, Intel Xeon).", "r²SCAN relaxation, 128 runs (166 atoms): 109 to 1,569 s each on 16 vCPUs (AMD EPYC, Intel Xeon).", "HSE06 single point, 4 runs (166 atoms): 486 to 1,029 s each on 16 vCPUs (AMD EPYC, Intel Xeon)."]}